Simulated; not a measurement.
{"material": "amorphous SiO₂/largely crystalline HfO₂ with an oxide layer of 50% Hg and 50% Sc", "family": "dipole layers between amorphous silica and largely crystalline hafnia", "design": {"dopant": "Sc", "codopant": "Hg", "share": 50}, "added_cations_1e14_per_cm2": {"Hg": 3.63, "Sc": 3.63}, "method": "Learned potentials made this structure. NEP89 quenched the two films, and PET-MAD relaxed them, and then, with every mass set to 25 u, melted the middle of the stack at 5000 K, held it at 3200 K for 4.5 ps, cooled it to 1400 K in 9 ps and then to 100 K, and relaxed it. r²SCAN at 500 eV (PAW, Γ point, dipole correction) then relaxed it for up to 12 steps, towards 0.12 eV/Å. Atoms tagged 0 stayed where the potentials put them, and those tagged 2 moved as one body. The undoped stacks' and crystalline oxides' values were calculated beforehand in the DFT code, with the same PAW files. A threshold shift is the vacuum step of a blank, which is the same stack with a layer of HfO₂, less this stack's.", "check_against_measurements": "This method missed its check: for six elements, differences between mean shifts were 0.32 V off, where 0.25 was allowed and predicting no change gives 0.44. That supports a large change's direction, and not its size. The other quantities are unchecked. No measured shift was compared for Hg. Measured with Sc alone, in other stacks: −0.05 V for a whole film of its oxide, with fixed charge taken out (Adachi et al., ECS Transactions 11(4), 157, 2007).", "limits": "There is no silicon channel, gate metal or fixed charge, and the layer was put at the interface by hand. The potentials have no explicit long-range electrostatics. PET-MAD's energies favour large dipoles more than r²SCAN's do, so it probably exaggerates differences between layers. The slab's free faces can set its gap. The melt's height is fixed by an assumed volume for each oxide, which the added thickness mostly repeats.", "note": "This is one small glass. Its step scatters from glass to glass by 0.6 to 1.2 V, depending on the layer, so only the mean of many is a prediction. A state's shares are as the DFT code divides it among the atoms, and another division would give other shares.", "zero_of_the_shifts": "The blank only adds HfO₂ to HfO₂, which should shift nothing, yet its vacuum step lies 0.26 ± 0.05 V from that of the stack with no layer, for an unknown cause. So the zero of these shifts is unsure by about that much, and those from the blank were mostly more negative than the measured ones.", "left_out_of_the_mean_because": "the gap was under 0.2 eV", "r2SCAN": {"vacuum_step_hafnia_less_silica_eV": 0.044, "slab_gap_eV": 0.012, "highest_filled_state_shares": {"O": 0.87, "Si": 0.0, "Hf": 0.02, "Hg": 0.1, "Sc": 0.0}, "lowest_empty_state_shares": {"O": 0.96, "Si": 0.01, "Hf": 0.03, "Hg": 0.0, "Sc": 0.0}, "threshold_shift_V": -1.866, "largest_force_left_eV_per_angstrom": 0.116, "dopants": {"Hg": {"effective_coordination_number": 4.76, "oxygen_bond_angstrom": 2.449, "share_of_its_oxygens_on_Si": 0.82, "share_of_its_oxygens_on_Hf": 0.18}, "Sc": {"effective_coordination_number": 5.0, "oxygen_bond_angstrom": 2.076, "share_of_its_oxygens_on_Si": 0.16, "share_of_its_oxygens_on_Hf": 0.84}}, "Si_O_Si_bridges": 44, "oxygens_on_one_Si": 8, "O_O_bonds": 0}, "structure_from_the_learned_potentials": {"cell_angstrom": [10.5, 10.5, 29.0], "elements": "O O Si O O O O O O Si Si Si Si O O Si O Si O O O Si Si O O Si O O Si O O O O Si O Si Si O O Si O O O O O O O O Si O O O Si O O O O Si Si Si Si O Si Si O O O O O Si O O Hf O O Hf O Hf Hf O O O Hf Hf O O Hf O Hf O Hf O O O Hf O Hf O O O O O Hf O O O O O O O O O O O O O O O O Hf O O Hf Hf O O O Hf O O Hf Hf O O O Hf O O Hf Hf O Hf Hf Hf O O O O Hg Sc O Sc Sc Hg O Sc Hg O O Hg O O", "tags": "110010010100100011101110111010101001111001101001011001010110000100111010212121212121211122222212111112212222111211112111111211222211222212212122111111111111111111", "positions_angstrom": [[0.357, 2.243, 12.702], [7.419, 4.404, 13.94], [0.344, 5.976, 6.305], [9.718, 9.804, 5.493], [4.723, 1.289, 9.937], [4.152, 6.838, 7.992], [7.251, 0.693, 5.378], [8.672, 4.185, 11.276], [0.529, 8.757, 7.612], [5.372, 10.367, 10.475], [0.458, 9.596, 8.984], [3.5, 6.407, 6.565], [6.282, 5.356, 13.344], [6.832, 5.11, 6.855], [0.654, 3.058, 8.036], [5.507, 4.121, 6.723], [6.883, 10.315, 9.836], [9.532, 8.422, 11.363], [7.81, 5.611, 9.242], [6.113, 8.684, 7.997], [1.598, 2.418, 10.357], [5.345, 2.802, 9.651], [8.028, 5.634, 10.863], [4.323, 5.068, 6.108], [0.486, 8.489, 12.052], [1.863, 9.205, 11.565], [4.718, 4.708, 13.223], [5.189, 3.599, 8.231], [0.431, 2.088, 9.31], [5.562, 2.706, 5.851], [6.719, 5.847, 11.809], [8.28, 10.356, 7.581], [5.734, 10.441, 12.019], [6.818, 10.139, 8.264], [4.544, 0.043, 5.461], [1.715, 1.895, 11.903], [4.403, 3.354, 12.371], [4.572, 9.018, 9.95], [9.647, 9.207, 9.929], [5.759, 1.071, 6.015], [3.595, 9.379, 7.612], [4.606, 9.662, 14.17], [6.94, 2.74, 9.939], [9.48, 6.137, 7.234], [2.926, 2.746, 12.565], [8.721, 3.647, 7.585], [3.735, 7.748, 5.603], [1.737, 9.115, 9.921], [0.486, 8.895, 5.978], [9.483, 2.076, 10.024], [9.033, 6.887, 11.161], [1.92, 6.02, 6.782], [4.563, 8.34, 8.416], [7.878, 1.645, 12.134], [1.916, 9.595, 5.533], [4.633, 3.709, 10.793], [0.292, 7.362, 5.408], [3.204, 8.905, 14.062], [6.499, 1.076, 12.909], [8.717, 0.44, 6.109], [3.476, 9.358, 5.983], [0.119, 4.393, 5.826], [10.071, 3.192, 6.82], [8.246, 2.644, 10.891], [9.642, 1.796, 6.108], [0.574, 0.648, 8.608], [3.01, 8.489, 12.443], [1.922, 0.307, 11.842], [5.478, 2.313, 12.919], [8.234, 5.179, 7.722], [8.591, 9.09, 12.574], [5.866, 0.78, 7.611], [6.588, 6.05, 22.096], [1.24, 7.231, 17.219], [4.839, 7.163, 21.805], [6.409, 7.36, 17.819], [6.586, 4.676, 23.568], [4.765, 4.902, 19.381], [1.34, 3.386, 23.196], [4.795, 8.509, 18.368], [3.09, 4.677, 23.567], [6.721, 0.603, 19.972], [8.339, 8.636, 23.192], [0.627, 5.764, 16.018], [1.341, 9.891, 21.609], [7.424, 8.396, 19.071], [8.209, 4.851, 19.43], [1.136, 4.881, 17.978], [3.087, 6.05, 22.093], [3.088, 9.926, 23.568], [10.089, 0.803, 22.092], [10.088, 4.679, 23.569], [3.089, 2.236, 23.622], [6.589, 7.486, 23.621], [1.327, 10.024, 19.478], [1.34, 4.64, 21.612], [1.187, 6.598, 19.185], [9.929, 5.892, 19.962], [7.658, 5.623, 17.635], [3.118, 0.487, 19.93], [1.893, 9.801, 14.416], [8.337, 4.641, 21.613], [8.339, 3.386, 23.195], [1.414, 9.895, 17.494], [10.089, 2.238, 23.62], [3.088, 7.485, 23.618], [4.839, 1.914, 21.805], [10.089, 7.489, 23.62], [1.095, 1.997, 17.568], [6.9, 0.57, 14.37], [9.976, 3.992, 16.027], [8.337, 9.89, 21.608], [2.367, 8.286, 19.325], [10.197, 0.643, 20.047], [2.999, 2.21, 15.781], [3.037, 5.837, 19.946], [8.338, 7.165, 21.804], [3.901, 3.366, 18.528], [6.474, 6.03, 19.937], [1.916, 0.599, 15.981], [7.642, 2.766, 16.565], [8.578, 0.597, 17.907], [9.66, 2.202, 17.07], [6.588, 0.8, 22.095], [5.635, 0.77, 17.595], [2.541, 4.898, 15.755], [10.088, 9.929, 23.561], [1.34, 8.636, 23.192], [4.838, 9.888, 21.611], [1.34, 1.917, 21.805], [8.691, 9.788, 19.501], [2.458, 3.459, 17.255], [4.84, 4.638, 21.61], [6.589, 2.236, 23.621], [6.589, 9.927, 23.567], [4.839, 8.634, 23.194], [8.946, 3.122, 18.789], [8.338, 1.917, 21.804], [3.088, 0.8, 22.096], [5.612, 10.199, 15.819], [1.338, 7.166, 21.803], [7.012, 1.963, 18.379], [10.088, 6.051, 22.096], [4.84, 3.385, 23.194], [0.659, 6.025, 13.999], [9.13, 6.496, 15.713], [5.962, 6.444, 14.479], [3.672, 10.088, 16.485], [9.465, 0.2, 13.864], [8.047, 4.637, 15.843], [6.594, 8.568, 16.237], [4.204, 5.957, 15.43], [2.928, 8.442, 17.352], [0.451, 4.196, 13.306], [4.81, 5.93, 17.435], [4.896, 10.202, 19.383], [8.723, 7.715, 14.222], [10.287, 8.574, 19.439], [10.36, 1.059, 15.452], [1.707, 5.63, 10.574], [6.441, 3.572, 19.401], [3.249, 7.648, 15.146]]}, "structure_after_r2SCAN": {"cell_angstrom": [10.5, 10.5, 29.0], "elements": "O O Si O O O O O O Si Si Si Si O O Si O Si O O O Si Si O O Si O O Si O O O O Si O Si Si O O Si O O O O O O O O Si O O O Si O O O O Si Si Si Si O Si Si O O O O O Si O O Hf O O Hf O Hf Hf O O O Hf Hf O O Hf O Hf O Hf O O O Hf O Hf O O O O O Hf O O O O O O O O O O O O O O O O Hf O O Hf Hf O O O Hf O O Hf Hf O O O Hf O O Hf Hf O Hf Hf Hf O O O O Hg Sc O Sc Sc Hg O Sc Hg O O Hg O O", "tags": "110010010100100011101110111010101001111001101001011001010110000100111010212121212121211122222212111112212222111211112111111211222211222212212122111111111111111111", "positions_angstrom": [[0.395, 2.211, 12.674], [7.428, 4.478, 13.798], [0.344, 5.976, 6.305], [9.718, 9.804, 5.493], [4.711, 1.32, 9.919], [4.152, 6.838, 7.992], [7.251, 0.693, 5.378], [8.659, 4.241, 11.24], [0.529, 8.757, 7.612], [5.351, 10.396, 10.461], [0.458, 9.596, 8.984], [3.5, 6.407, 6.565], [6.276, 5.438, 13.265], [6.832, 5.11, 6.855], [0.654, 3.058, 8.036], [5.507, 4.121, 6.723], [6.866, 10.33, 9.837], [9.477, 8.509, 11.338], [7.819, 5.656, 9.226], [6.113, 8.684, 7.997], [1.612, 2.46, 10.324], [5.348, 2.82, 9.643], [8.036, 5.706, 10.842], [4.323, 5.068, 6.108], [0.403, 8.695, 12.077], [1.834, 9.271, 11.55], [4.703, 4.819, 13.169], [5.189, 3.599, 8.231], [0.434, 2.092, 9.304], [5.562, 2.706, 5.851], [6.698, 5.96, 11.744], [8.28, 10.356, 7.581], [5.687, 10.52, 12.015], [6.818, 10.139, 8.264], [4.544, 0.043, 5.461], [1.761, 1.937, 11.856], [4.396, 3.441, 12.346], [4.56, 9.035, 9.948], [9.621, 9.232, 9.882], [5.759, 1.071, 6.015], [3.595, 9.379, 7.612], [4.554, 9.72, 14.12], [6.946, 2.76, 9.903], [9.48, 6.137, 7.234], [2.922, 2.835, 12.539], [8.721, 3.647, 7.585], [3.735, 7.748, 5.603], [1.715, 9.1, 9.924], [0.486, 8.895, 5.978], [9.496, 2.101, 10.04], [9.041, 6.952, 11.165], [1.92, 6.02, 6.782], [4.563, 8.34, 8.416], [7.845, 1.72, 12.117], [1.916, 9.595, 5.533], [4.657, 3.755, 10.775], [0.292, 7.362, 5.408], [3.112, 8.998, 14.013], [6.465, 1.166, 12.88], [8.717, 0.44, 6.109], [3.476, 9.358, 5.983], [0.119, 4.393, 5.826], [10.071, 3.192, 6.82], [8.24, 2.699, 10.861], [9.642, 1.796, 6.108], [0.574, 0.648, 8.608], [2.954, 8.507, 12.426], [2.062, 0.365, 11.762], [5.453, 2.404, 12.939], [8.234, 5.179, 7.722], [8.462, 9.239, 12.443], [5.866, 0.78, 7.611], [6.471, 6.411, 21.923], [1.109, 7.433, 17.078], [4.722, 7.524, 21.632], [6.312, 7.623, 17.843], [6.469, 5.038, 23.395], [4.671, 5.147, 19.258], [1.223, 3.747, 23.023], [4.61, 8.797, 18.006], [2.973, 5.038, 23.394], [6.572, 1.034, 19.82], [8.222, 8.997, 23.019], [0.574, 5.927, 15.883], [1.224, 10.252, 21.436], [6.937, 8.983, 19.096], [8.129, 5.113, 19.282], [1.043, 5.079, 17.856], [2.97, 6.411, 21.921], [2.971, 10.288, 23.395], [9.972, 1.164, 21.919], [9.972, 5.04, 23.396], [2.972, 2.597, 23.45], [6.472, 7.847, 23.448], [1.218, 10.346, 19.331], [1.223, 5.002, 21.439], [1.089, 6.796, 19.038], [9.808, 6.219, 19.792], [7.642, 5.989, 17.505], [3.035, 0.727, 19.722], [1.803, 9.923, 14.297], [8.22, 5.002, 21.44], [8.222, 3.747, 23.023], [1.398, 10.16, 17.318], [9.972, 2.599, 23.447], [2.971, 7.847, 23.446], [4.722, 2.276, 21.633], [9.972, 7.85, 23.447], [0.948, 2.193, 17.442], [6.847, 0.643, 14.346], [9.872, 4.214, 15.905], [8.22, 10.252, 21.435], [2.199, 8.543, 19.156], [10.062, 0.965, 19.848], [2.857, 2.431, 15.656], [2.938, 6.133, 19.774], [8.221, 7.526, 21.632], [3.847, 3.601, 18.384], [6.366, 6.392, 19.736], [1.74, 0.851, 15.774], [7.481, 3.089, 16.419], [8.354, 0.891, 17.717], [9.514, 2.448, 16.935], [6.471, 1.161, 21.922], [5.481, 0.97, 17.437], [2.503, 5.08, 15.692], [9.971, 10.29, 23.389], [1.223, 8.997, 23.019], [4.721, 10.249, 21.438], [1.223, 2.279, 21.632], [8.527, 10.137, 19.34], [2.344, 3.632, 17.181], [4.723, 5.0, 21.437], [6.472, 2.597, 23.449], [6.472, 10.288, 23.394], [4.722, 8.995, 23.021], [8.823, 3.39, 18.625], [8.221, 2.278, 21.631], [2.971, 1.161, 21.923], [5.614, 10.3, 15.778], [1.221, 7.527, 21.63], [6.8, 2.28, 18.184], [9.971, 6.412, 21.923], [4.723, 3.746, 23.021], [0.604, 6.043, 13.845], [9.132, 6.693, 15.521], [6.013, 6.484, 14.471], [3.568, 10.293, 16.124], [9.427, 0.309, 13.708], [7.942, 4.924, 15.699], [6.689, 8.721, 16.18], [4.189, 6.088, 15.394], [2.758, 8.658, 17.152], [0.383, 4.18, 13.234], [4.785, 6.169, 17.352], [4.89, 10.371, 19.274], [8.484, 7.988, 14.174], [10.09, 8.932, 19.17], [10.218, 1.258, 15.313], [1.787, 5.74, 10.695], [6.358, 3.917, 19.249], [3.156, 7.756, 15.096]]}, "run_times": ["melt and quench of 2 cells with the learned potential PET-MAD, 64 runs (162 atoms): 2,800 to 8,957 s each on 4 vCPUs (AMD EPYC, Intel Xeon).", "r²SCAN relaxation, 122 runs (162 atoms): 133 to 1,452 s each on 16 vCPUs (AMD EPYC, Intel Xeon).", "HSE06 single point, 2 runs (162 atoms): 422 to 810 s each on 16 vCPUs (AMD EPYC, Intel Xeon)."]}